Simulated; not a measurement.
{"formula": "K2Pb(OH)6", "space_group": "R-3", "property": "band gap under pressure", "method": {"name": "r²SCAN, from cells of slightly less and more volume with the shape and atoms relaxed, at 0 K", "program": "dft", "known_error": "In our tests of r²SCAN on nine mostly stiff crystals without moments, the gap's dE/d ln V was on average 1.0 eV from the measured one and its dE/dP 7 meV per GPa, though a soft crystal's error per GPa can be many times that."}, "notes": ["The slopes leave out spin–orbit coupling, which can change them.", "The remaining notes are on the crystal's structure and ground state.", "The gap in r²SCAN is typically 20 to 30% too narrow, by our tests."], "caution": "Some of these results are doubtful; see the notes after them.", "values": {"gap_slope_with_pressure_meV_per_GPa": 26.4, "gap_slope_with_log_volume_eV": -0.97, "least_direct_gap_slope_with_log_volume_eV": -0.97, "hydrostatic_bulk_modulus_GPa": 36.8}, "structure": {"cell": {"a": 6.641, "c": 12.839}, "sites": [["K", "6c", 0, 0, 0.2875], ["Pb", "3a", 0, 0, 0], ["O", "18f", 0.0293, 0.4472, 0.762], ["H", "18f", 0.0018, 0.449, 0.1953]], "relaxed_in": "r²SCAN", "starting_structure": "a calculated one from the Materials Project"}, "ground_state": {"method": "r²SCAN", "program": "dft", "energy_above_hull_meV_per_atom": 0, "band_gap_eV": 2.81, "band_gap_with_spin_orbit_eV": 2.82, "magnetic_order": "none"}, "notes_on_the_results": {"notes": ["With 2% less and more volume (steps of 0.02 in ln V), and the shape and atoms relaxed, the pressure changes by +0.77 and −0.70 GPa, which is a bulk modulus of 36.8 GPa. Each 1% of volume changes a by 0.42% and c by 0.16%.", "The r²SCAN gap changes by +19 meV when squeezed and by −20 meV when stretched, so dE/d ln V is −0.97 eV and dE/dP is 26.4 meV per GPa.", "The gap stays direct, so the least direct gap has nearly the same slope.", "A slope of under 1 eV in the volume is within the method's error, so even its sign is unsure."]}, "run_times": {"this_property": ["r²SCAN relaxation in a fixed cell, 7 runs (15 atoms, 7×7×7 k-mesh): from 8 s (1 step) to 14 s (5 steps) on 16 vCPUs (AMD EPYC), summing to 78 s.", "r²SCAN single point with band energies, 3 runs (15 atoms, 4×4×4 k-mesh, bands at 43 k-points): 9 to 10 s each on 4 vCPUs (AMD EPYC), summing to 29 s.", "Together these used 23 vCPU-minutes."]}}